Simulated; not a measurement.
{"material": "Cr(110) on ScB₂(10−11) (aluminium diboride structure)", "family": "metal films on borides", "design": {"metal": "Cr(110)", "substrate": "ScB2(10-11)"}, "interface": "Cr(110) on ScB₂(10−11) (aluminium diboride structure)", "metal_structure": "bcc", "model": "A clean film on a clean face, at 0 K. It is strained to a common cell with at least six of its atoms to a layer, and never to a smaller one or a multiple of that, even where the two lattices match, so it usually meets the face at many different sites. The work of adhesion is the work to part them, or twice the metal's surface energy if that is less. The contact angle follows from it by the Young–Dupré equation.", "method": "r²SCAN+rVV10 with PAW at 450 eV, in our DFT code. The learned potential PET-MAD searched for the face's reconstruction and the film's placing, and DFT relaxed the lowest that it found, with the ceramic's lower half held and the film's outer layers rigid. There is no dipole correction. Each material's crystal and surface energy, and an insulator's band edges, were calculated once beforehand, and aren't among this design's timed runs.", "check_against_measurements": {"summary": "The work of adhesion was compared with published wetting, mostly read at second hand (Samsonov 1973, Passerone 2006 and 2007, and others). Nearly all is of liquid drops, whose works were divided by 0.78, the median ratio of the liquids' measured tensions to the calculated surface energies. On 18 pairs, changes were 1.21 J/m² off, against 1.36 for predicting none. All 18 were calculated to wet fully, though 13 were measured at over 90°, perhaps on oxidised faces. Each value is then twice the metal's surface energy, whatever the substrate. With one disputed pair, Cu on TiB₂, the method is no better than predicting no change. The height is unchecked. Those pairs are all on TiB₂, ZrB₂ and HfB₂, so the other borides are unchecked, as are films of Sb, Bi and compounds.", "properties": {"work of adhesion": {"bar": "missed, with an error in a change of 1.21 J/m² where at most 0.45 was allowed, and 55% of signs right where 80% were needed", "least_change_taken_as_resolved": "1.3 J/m²"}}}, "warnings": ["This method makes chromium far too magnetic, with 2.4 to 2.8 μB inside test films and a lattice constant of 2.945 Å in our DFT code, and 2.7 μB and 2.950 Å for the crystal in VASP, against a measured 0.62 μB and 2.884 Å (as quoted by Harris-Lee et al. 2021, arXiv:2103.02532). Held nonmagnetic, in cells of other strains, its surface energy was a quarter higher, and its work to part about 0.1 J/m² higher on three oxides and 1.0 higher on one nitride. So its values needn't be real chromium's.", "The pair was screened for reactions by a potential with no spin, which can miss this metal's."], "work_of_adhesion_J_per_m2": 3.88, "work_to_part_J_per_m2": 3.88, "work_to_part_before_sides_relax_J_per_m2": 4.5, "work_to_part_by_PET_MAD_J_per_m2": 4.43, "given_back_as_sides_relax_J_per_m2": {"film": 0.21, "ceramic": 0.41}, "contact_angle_degrees": 76, "metal_surface_energy_J_per_m2": 3.13, "ceramic_surface_energy_mean_of_both_faces_J_per_m2": 2.68, "first_layer_above_highest_ceramic_atom_angstrom": 1.84, "first_layer_to_nearest_ceramic_atom": {"Cr–B": {"least_angstrom": 2.2, "mean_angstrom": 2.39, "film_atoms": 14, "film_atoms_near_the_least": 10, "near_means_within_angstrom": 0.35}, "Cr–Sc": {"least_angstrom": 2.58, "mean_angstrom": 2.78, "film_atoms": 14, "film_atoms_near_the_least": 12, "near_means_within_angstrom": 0.35}}, "in_the_top_angstrom_of_a_cell_of_the_bare_face": "2 B and 1 Sc", "area_angstrom2": 83.7, "film_principal_strains": [0.0355, -0.0581], "angle_as_laid_between_film_shortest_in_plane_bond_and_face_shortest_repeat_degrees": 14.4, "k_mesh": [3, 3, 1], "crystals": ["ScB₂ is indexed in P6/mmm, with a = 3.139 Å, c = 3.518 Å, as DFT relaxed it. It started from the Crystallography Open Database's entry 1510831, which PET-MAD relaxed first."], "structure_relaxed_by_PET_MAD": {"cell_angstrom": [[-6.805, 5.921, 0.0], [-7.34, -5.921, 0.0], [0.0, 0.0, 25.772]], "elements": ["B", "B", "B", "B", "B", "B", "Sc", "Sc", "Sc", "Sc", "Sc", "Sc", "B", "B", "B", "B", "B", "B", "B", "B", "B", "B", "B", "B", "Sc", "Sc", "Sc", "Sc", "Sc", "Sc", "B", "B", "B", "B", "B", "B", "B", "B", "B", "B", "B", "B", "Sc", "Sc", "Sc", "Sc", "Sc", "Sc", "B", "B", "B", "B", "B", "B", "B", "B", "B", "B", "B", "B", "Sc", "Sc", "Sc", "Sc", "Sc", "Sc", "B", "B", "B", "B", "B", "B", "Cr", "Cr", "Cr", "Cr", "Cr", "Cr", "Cr", "Cr", "Cr", "Cr", "Cr", "Cr", "Cr", "Cr", "Cr", "Cr", "Cr", "Cr", "Cr", "Cr", "Cr", "Cr", "Cr", "Cr", "Cr", "Cr", "Cr", "Cr", "Cr", "Cr", "Cr", "Cr", "Cr", "Cr", "Cr", "Cr", "Cr", "Cr", "Cr", "Cr", "Cr", "Cr", "Cr", "Cr", "Cr", "Cr", "Cr", "Cr", "Cr", "Cr", "Cr", "Cr", "Cr", "Cr", "Cr", "Cr"], "positions_angstrom": [[-7.661, -2.703, 5.5], [-5.036, 3.217, 5.5], [-3.991, 0.257, 5.5], [-8.706, 0.257, 5.5], [-13.421, 0.257, 5.5], [-9.751, 3.217, 5.5], [-5.251, -1.853, 5.573], [-9.966, -1.853, 5.573], [-1.581, 1.108, 5.573], [-6.296, 1.108, 5.573], [-11.011, 1.108, 5.573], [-7.342, 4.068, 5.573], [-7.639, -1.031, 5.987], [-12.354, -1.031, 5.987], [-3.969, 1.929, 5.987], [-8.684, 1.929, 5.987], [-6.594, -3.991, 5.987], [-2.924, -1.031, 5.987], [-6.523, -0.637, 7.416], [-11.238, -0.637, 7.416], [-2.854, 2.323, 7.416], [-7.568, 2.323, 7.416], [-5.478, -3.598, 7.416], [-1.808, -0.637, 7.416], [-7.87, -2.778, 7.844], [-5.246, 3.142, 7.844], [-4.2, 0.182, 7.844], [-8.915, 0.182, 7.844], [-13.63, 0.182, 7.844], [-9.96, 3.142, 7.844], [-5.516, -1.948, 8.146], [-10.231, -1.948, 8.146], [-1.846, 1.013, 8.146], [-6.561, 1.013, 8.146], [-11.276, 1.013, 8.146], [-7.607, 3.973, 8.146], [-4.483, -1.578, 9.578], [-9.208, -1.582, 9.603], [-8.153, -4.538, 9.578], [-5.539, 1.378, 9.603], [-10.246, 1.366, 9.605], [-6.576, 4.327, 9.605], [-6.864, -0.749, 9.978], [-11.585, -0.777, 9.986], [-3.195, 2.211, 9.978], [-7.915, 2.183, 9.986], [-5.796, -3.7, 9.934], [-2.126, -0.74, 9.934], [-8.165, -2.886, 10.301], [-5.583, 3.015, 10.343], [-4.496, 0.074, 10.301], [-9.253, 0.054, 10.343], [-13.93, 0.093, 10.317], [-10.26, 3.053, 10.317], [-7.104, -2.528, 11.745], [-4.567, 3.38, 12.009], [-3.434, 0.433, 11.745], [-8.237, 0.42, 12.009], [-12.861, 0.479, 11.749], [-9.191, 3.44, 11.749], [-4.74, -1.636, 12.048], [-9.48, -1.745, 12.061], [-8.41, -4.596, 12.048], [-5.81, 1.215, 12.061], [-10.569, 1.274, 12.037], [-6.9, 4.234, 12.037], [-7.158, -0.937, 12.548], [-11.98, -0.816, 12.538], [-3.488, 2.023, 12.548], [-8.31, 2.145, 12.538], [-6.044, -3.747, 12.447], [-2.374, -0.787, 12.447], [-7.287, 1.787, 14.386], [-3.594, 0.144, 14.041], [-6.117, 4.275, 14.446], [-8.504, -0.705, 14.322], [-4.679, -2.775, 14.357], [-9.669, -3.322, 14.355], [-12.692, 0.731, 14.034], [-9.022, 3.692, 14.034], [-4.834, 2.255, 14.322], [-1.009, 0.186, 14.357], [-9.787, 1.315, 14.446], [-5.999, -0.362, 14.355], [-10.957, -1.174, 14.386], [-7.264, -2.816, 14.041], [-9.379, 2.556, 16.261], [-5.368, 0.858, 16.258], [-8.295, 5.069, 16.201], [-10.502, 0.022, 16.267], [-6.542, -1.678, 16.224], [-4.253, 3.391, 16.288], [-7.662, -4.233, 16.193], [-6.832, 2.982, 16.267], [-2.872, 1.282, 16.224], [-13.048, -0.404, 16.261], [-7.923, 0.43, 16.288], [-3.993, -1.273, 16.193], [-9.038, -2.103, 16.258], [-11.965, 2.109, 16.201], [-7.389, 1.699, 18.189], [-3.424, 0.008, 18.189], [-6.264, 4.237, 18.189], [-8.514, -0.838, 18.189], [-4.549, -2.53, 18.189], [-9.639, -3.376, 18.189], [-12.479, 0.853, 18.189], [-8.809, 3.814, 18.189], [-4.844, 2.122, 18.189], [-0.879, 0.43, 18.189], [-9.934, 1.276, 18.189], [-5.969, -0.415, 18.189], [-11.059, -1.261, 18.189], [-7.094, -2.953, 18.189], [-9.372, 2.545, 20.272], [-5.407, 0.853, 20.272], [-8.247, 5.082, 20.272], [-10.496, 0.008, 20.272], [-6.531, -1.684, 20.272], [-4.282, 3.391, 20.272], [-7.656, -4.222, 20.272], [-6.827, 2.968, 20.272], [-2.862, 1.276, 20.272], [-13.041, -0.415, 20.272], [-7.952, 0.43, 20.272], [-3.986, -1.261, 20.272], [-9.076, -2.107, 20.272], [-11.917, 2.122, 20.272]]}, "structure_relaxed_by_DFT": {"cell_angstrom": [[-6.805, 5.921, 0.0], [-7.34, -5.921, 0.0], [0.0, 0.0, 25.772]], "elements": ["B", "B", "B", "B", "B", "B", "Sc", "Sc", "Sc", "Sc", "Sc", "Sc", "B", "B", "B", "B", "B", "B", "B", "B", "B", "B", "B", "B", "Sc", "Sc", "Sc", "Sc", "Sc", "Sc", "B", "B", "B", "B", "B", "B", "B", "B", "B", "B", "B", "B", "Sc", "Sc", "Sc", "Sc", "Sc", "Sc", "B", "B", "B", "B", "B", "B", "B", "B", "B", "B", "B", "B", "Sc", "Sc", "Sc", "Sc", "Sc", "Sc", "B", "B", "B", "B", "B", "B", "Cr", "Cr", "Cr", "Cr", "Cr", "Cr", "Cr", "Cr", "Cr", "Cr", "Cr", "Cr", "Cr", "Cr", "Cr", "Cr", "Cr", "Cr", "Cr", "Cr", "Cr", "Cr", "Cr", "Cr", "Cr", "Cr", "Cr", "Cr", "Cr", "Cr", "Cr", "Cr", "Cr", "Cr", "Cr", "Cr", "Cr", "Cr", "Cr", "Cr", "Cr", "Cr", "Cr", "Cr", "Cr", "Cr", "Cr", "Cr", "Cr", "Cr", "Cr", "Cr", "Cr", "Cr", "Cr", "Cr"], "positions_angstrom": [[-7.661, -2.703, 5.5], [-5.036, 3.217, 5.5], [-3.991, 0.257, 5.5], [-8.706, 0.257, 5.5], [-13.421, 0.257, 5.5], [-9.751, 3.217, 5.5], [-5.251, -1.853, 5.573], [-9.966, -1.853, 5.573], [-1.581, 1.108, 5.573], [-6.296, 1.108, 5.573], [-11.011, 1.108, 5.573], [-7.342, 4.068, 5.573], [-7.639, -1.031, 5.987], [-12.354, -1.031, 5.987], [-3.969, 1.929, 5.987], [-8.684, 1.929, 5.987], [-6.594, -3.991, 5.987], [-2.924, -1.031, 5.987], [-6.523, -0.637, 7.416], [-11.238, -0.637, 7.416], [-2.854, 2.323, 7.416], [-7.568, 2.323, 7.416], [-5.478, -3.598, 7.416], [-1.808, -0.637, 7.416], [-7.87, -2.778, 7.844], [-5.246, 3.142, 7.844], [-4.2, 0.182, 7.844], [-8.915, 0.182, 7.844], [-13.63, 0.182, 7.844], [-9.96, 3.142, 7.844], [-5.516, -1.948, 8.146], [-10.231, -1.948, 8.146], [-1.846, 1.013, 8.146], [-6.561, 1.013, 8.146], [-11.276, 1.013, 8.146], [-7.607, 3.973, 8.146], [-4.481, -1.577, 9.573], [-9.205, -1.585, 9.592], [-8.151, -4.537, 9.573], [-5.535, 1.376, 9.592], [-10.246, 1.371, 9.593], [-6.576, 4.331, 9.593], [-6.852, -0.752, 9.956], [-11.565, -0.765, 9.953], [-3.183, 2.208, 9.956], [-7.895, 2.196, 9.953], [-5.79, -3.705, 9.916], [-2.12, -0.745, 9.916], [-8.159, -2.883, 10.296], [-5.562, 3.023, 10.328], [-4.49, 0.077, 10.296], [-9.232, 0.062, 10.328], [-13.921, 0.089, 10.305], [-10.251, 3.049, 10.305], [-7.086, -2.516, 11.72], [-4.526, 3.387, 11.881], [-3.416, 0.444, 11.72], [-8.196, 0.427, 11.881], [-12.848, 0.463, 11.727], [-9.179, 3.424, 11.727], [-4.727, -1.644, 12.032], [-9.46, -1.711, 12.071], [-8.397, -4.604, 12.032], [-5.791, 1.249, 12.071], [-10.53, 1.283, 12.034], [-6.861, 4.243, 12.034], [-7.122, -0.896, 12.488], [-11.922, -0.819, 12.47], [-3.452, 2.064, 12.488], [-8.252, 2.141, 12.47], [-6.027, -3.76, 12.363], [-2.357, -0.8, 12.363], [-7.249, 1.774, 14.444], [-3.492, 0.109, 14.089], [-6.096, 4.265, 14.499], [-8.415, -0.715, 14.387], [-4.576, -2.648, 14.425], [-9.576, -3.353, 14.386], [-12.559, 0.809, 14.079], [-8.89, 3.77, 14.079], [-4.746, 2.245, 14.387], [-0.906, 0.312, 14.425], [-9.766, 1.304, 14.499], [-5.906, -0.393, 14.386], [-10.918, -1.186, 14.444], [-7.162, -2.851, 14.089], [-9.312, 2.576, 16.464], [-5.32, 0.881, 16.448], [-8.219, 5.079, 16.43], [-10.429, 0.033, 16.473], [-6.48, -1.671, 16.436], [-4.184, 3.413, 16.491], [-7.598, -4.202, 16.398], [-6.759, 2.994, 16.473], [-2.81, 1.289, 16.436], [-12.982, -0.384, 16.464], [-7.854, 0.452, 16.491], [-3.928, -1.241, 16.398], [-8.989, -2.08, 16.448], [-11.889, 2.118, 16.43], [-7.323, 1.716, 18.544], [-3.358, 0.025, 18.544], [-6.198, 4.254, 18.544], [-8.448, -0.821, 18.544], [-4.483, -2.513, 18.544], [-9.573, -3.358, 18.544], [-12.413, 0.87, 18.544], [-8.743, 3.831, 18.545], [-4.778, 2.139, 18.545], [-0.813, 0.448, 18.545], [-9.868, 1.294, 18.545], [-5.903, -0.398, 18.545], [-10.993, -1.244, 18.545], [-7.028, -2.936, 18.545], [-9.306, 2.562, 20.627], [-5.341, 0.87, 20.627], [-8.181, 5.1, 20.627], [-10.43, 0.025, 20.627], [-6.465, -1.667, 20.627], [-4.216, 3.408, 20.627], [-7.59, -4.204, 20.627], [-6.761, 2.985, 20.627], [-2.796, 1.294, 20.627], [-12.975, -0.398, 20.627], [-7.886, 0.448, 20.627], [-3.92, -1.244, 20.627], [-9.01, -2.09, 20.627], [-11.851, 2.139, 20.627]]}, "notes_on_the_results": {"warnings": ["The ceramic's top, from which the height is taken, is at its highest B, and 0.25 Å above the bare face's. Of the atoms in its outer 1 Å, 8 of 12 B have risen by 0.12 to 0.25 Å and 4 of 6 Sc have sunk by 0.13 Å. The rest have kept their heights within 0.1 Å."]}, "run_times": ["search of a film's placings with PET-MAD (128 atoms): 126 s on 16 vCPUs (AMD EPYC).", "r²SCAN+rVV10 relaxation of a slab in our DFT code (128 atoms): 503 s on 60 vCPUs (Intel Xeon).", "r²SCAN+rVV10 relaxation of a slab in our DFT code, 5 runs (56 to 72 atoms): 57 to 380 s each on 16 vCPUs (AMD EPYC, Intel Xeon)."]}